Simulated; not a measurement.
{"material": "amorphous Si₄₄Te₅₆", "family": "infrared chalcogenide glasses", "design": {"base": "Te", "second": "Si", "second_percent": 44, "third": null, "third_percent": 0, "fourth": null, "fourth_percent": 0}, "nominal_atomic_percent": {"Si": 44.0, "Te": 56.0}, "method": "One cell of this glass, which learned potentials quenched from the melt and DFT then relaxed. One cell's values scatter about the glass's. The melts were cooled under a load, which was chosen to bring six trial glasses near their measured densities. So fast a quench leaves more disorder than a real glass has, and the composition may really crystallise or unmix. VASP then calculated the cells in r²SCAN+rVV10 at one k-point, without spin. A cell counts as relaxed if no force is over 0.15 eV/Å. A learned potential proposes how the ions follow a strain or a field, and directions in which it slides are pinned. That can leave one cell's modulus a fifth too high. The moduli are Voigt's averages, an upper bound. Neighbours are counted within 0.4 Å of the sum of their covalent radii but not across four-membered rings, and their means are over the atoms. The mean bond length averages each kind of bond's median. The formation energy is from the elements' crystals and molecules, whose runs had their own cutoff and k-meshes, with no correction. The electrons' responses are plain r²SCAN's. The spectrum is of independent electrons on a finer mesh, with the empty bands raised by HSE06's shift. Tauc's line is fitted where α is 100,000 to 400,000 per cm. The index is at 1550 nm, from that spectrum alone. The index leaves out the defects' absorption, below the Tauc gap or under 0.25 eV in r²SCAN. A nearly gapless cell's index can be a fifth from the others'.", "check_against_measurements": {"summary": "Against measurements on chalcogenide films and glasses, this method's mean error, and its root-mean-square error in a change, were: density 3% low and 4% (32 cases, and 1 with no value); Young's modulus 14% low and 20% (32 cases); index 7% high and 11% (18 cases); dielectric constant κ 4% high and 24% (8 cases, and 2 with no value); Tauc gap 22% low and 29% (27 cases). Over amorphous materials of all sorts, they were 1% high and 2% for 50 bond lengths, and 1% high and 13% for 53 coordination numbers. Between like materials the Tauc gap did no better than predicting no change. There were too few cases to judge dielectric constant κ. No formation energy or thermal conductivity was compared.", "properties": {"density": {"bar": "met", "least_change_taken_as_resolved": "10%"}, "Young's modulus": {"bar": "missed, with an error in a change of 20%, against a bar of 13% and 44% for predicting no change", "least_change_taken_as_resolved": "22%"}, "refractive index": {"bar": "missed, with an error in a change of 11%, against a bar of 3.5% and 22% for predicting no change", "least_change_taken_as_resolved": "13%"}, "mean bond length": {"bar": "missed, with an error in a change of 2.7% among films, against a bar of 2% and 22% for predicting no change", "least_change_taken_as_resolved": "4%"}, "mean coordination number": {"bar": "missed, with an error in a change of 13% (15% among films), against a bar of 10% and 69% for predicting no change", "least_change_taken_as_resolved": "17%"}}, "failed": {"Tauc gap, between like materials": "an error in a change of 29%, against a bar of 9% and 24% for predicting no change"}}, "atoms_in_the_cell": {"Si": 44, "Te": 56}, "density_g_per_cm3": 4.047, "youngs_modulus_gpa": 22.444, "mean_coordination": 2.92, "mean_bond_length_angstrom": 2.512, "formation_energy_ev_per_atom": 0.064, "bulk_modulus_gpa": 15.645, "shear_modulus_gpa": 8.9, "failures": [], "structure_from_the_learned_potential": {"cubic_cell_side_angstrom": 15.06, "positions_angstrom": {"Si": [[9.991, 3.672, 9.75], [3.41, 2.912, 14.281], [2.616, 9.488, 1.78], [3.371, 10.687, 7.501], [2.797, 10.733, 3.804], [10.495, 12.106, 0.297], [11.277, 3.531, 7.766], [4.439, 11.813, 14.494], [6.423, 2.008, 1.276], [2.645, 12.931, 2.917], [6.239, 4.109, 2.277], [1.856, 3.453, 9.033], [9.369, 2.826, 3.725], [13.058, 8.418, 4.075], [4.42, 7.166, 14.609], [6.712, 9.753, 1.024], [14.675, 10.625, 6.718], [13.197, 5.538, 0.446], [9.964, 2.415, 6.04], [2.654, 11.254, 11.299], [12.638, 4.979, 2.657], [4.564, 1.631, 7.0], [1.773, 9.988, 5.876], [5.503, 3.629, 13.462], [7.881, 11.617, 12.763], [1.855, 4.592, 14.775], [11.317, 0.011, 7.995], [13.038, 12.252, 9.961], [14.131, 5.269, 9.518], [12.058, 12.848, 7.928], [6.278, 10.441, 13.938], [2.289, 11.031, 0.027], [9.074, 0.868, 7.627], [5.056, 10.182, 4.275], [1.181, 7.612, 1.867], [10.1, 10.669, 2.11], [0.082, 7.28, 3.872], [6.495, 11.273, 2.764], [4.744, 8.514, 1.465], [3.595, 2.699, 10.441], [11.367, 5.439, 12.053], [11.334, 12.037, 11.588], [1.295, 12.303, 9.754], [12.863, 1.839, 8.133]], "Te": [[14.754, 14.035, 10.619], [1.114, 10.205, 13.012], [8.009, 2.153, 9.552], [8.386, 13.276, 14.607], [5.286, 7.689, 3.787], [11.456, 2.928, 11.698], [7.555, 14.091, 6.933], [8.274, 5.067, 3.366], [12.849, 8.939, 6.519], [6.535, 12.843, 10.999], [11.828, 14.093, 1.152], [5.746, 10.6, 6.651], [11.12, 14.537, 11.922], [11.623, 0.514, 5.437], [14.009, 12.982, 6.294], [8.901, 8.553, 1.364], [14.582, 3.622, 14.536], [2.599, 13.063, 7.793], [5.532, 8.414, 12.647], [12.66, 5.611, 7.494], [2.444, 6.461, 13.2], [2.094, 14.864, 4.278], [14.522, 2.709, 10.003], [11.539, 2.718, 2.365], [1.018, 12.971, 0.993], [8.691, 11.941, 3.815], [14.713, 4.787, 4.011], [14.263, 1.598, 6.046], [5.065, 13.158, 1.632], [10.91, 5.927, 14.467], [10.19, 11.358, 7.469], [4.951, 14.705, 5.502], [14.289, 7.804, 0.268], [7.273, 1.908, 13.938], [5.348, 4.447, 11.09], [6.207, 3.487, 6.531], [9.377, 5.983, 10.583], [2.34, 1.659, 12.379], [11.68, 10.641, 13.649], [1.65, 7.475, 5.831], [6.347, 5.511, 15.007], [14.715, 10.295, 9.346], [1.502, 5.917, 9.295], [3.894, 1.443, 1.198], [9.185, 11.321, 10.398], [12.554, 10.578, 2.798], [13.517, 6.644, 11.519], [2.234, 2.776, 6.626], [7.987, 0.819, 2.887], [3.943, 13.229, 12.39], [3.681, 9.523, 9.774], [4.585, 3.907, 4.192], [2.706, 5.55, 1.87], [4.627, 0.706, 9.35], [11.191, 6.766, 3.708], [13.14, 14.553, 13.838]]}}, "structure_relaxed_by_dft": {"cubic_cell_side_angstrom": 15.094, "positions_angstrom": {"Si": [[10.043, 3.532, 9.771], [3.422, 2.97, 14.403], [2.668, 9.508, 1.7], [3.382, 10.764, 7.426], [2.802, 10.757, 3.734], [10.591, 12.256, 0.306], [11.217, 3.376, 7.709], [4.426, 11.9, 14.497], [6.327, 2.482, 1.524], [2.682, 12.96, 2.891], [5.929, 4.612, 2.564], [1.772, 3.098, 9.006], [9.231, 2.974, 3.887], [13.083, 8.491, 4.005], [4.613, 7.226, 14.436], [6.714, 9.778, 0.981], [14.721, 10.703, 6.651], [13.251, 5.589, 0.519], [9.843, 2.213, 6.074], [2.728, 11.308, 11.254], [12.611, 5.059, 2.734], [4.706, 1.476, 7.307], [1.793, 10.076, 5.802], [5.472, 3.656, 13.461], [7.886, 11.788, 12.859], [1.921, 4.704, 14.849], [11.296, 15.05, 7.798], [13.131, 12.309, 9.93], [14.119, 5.104, 9.398], [12.083, 12.861, 7.919], [6.282, 10.581, 13.981], [2.293, 11.078, 15.075], [9.025, 0.758, 7.765], [5.033, 10.166, 4.196], [1.204, 7.657, 1.819], [10.09, 10.783, 2.079], [0.076, 7.381, 3.817], [6.445, 11.32, 2.697], [4.776, 8.462, 1.341], [3.453, 2.461, 10.568], [11.474, 5.46, 12.057], [11.477, 12.092, 11.618], [1.349, 12.338, 9.711], [12.898, 1.744, 7.801]], "Te": [[14.859, 14.036, 10.667], [1.149, 10.312, 12.959], [8.105, 1.948, 9.831], [8.55, 13.493, 14.587], [5.395, 7.665, 3.667], [11.573, 2.964, 11.736], [7.564, 13.891, 7.254], [8.218, 5.22, 3.511], [12.961, 8.927, 6.471], [6.799, 12.851, 10.868], [11.843, 14.303, 1.182], [5.734, 10.513, 6.579], [11.217, 14.598, 11.939], [11.069, 0.106, 5.266], [14.003, 13.058, 6.232], [8.95, 8.658, 1.279], [14.669, 3.705, 14.652], [2.627, 13.155, 7.737], [5.474, 8.719, 12.523], [12.469, 5.543, 7.522], [2.463, 6.604, 13.268], [2.275, 14.873, 4.315], [14.401, 2.542, 9.88], [11.416, 2.857, 2.491], [1.02, 13.009, 0.976], [8.609, 11.995, 3.795], [14.682, 4.904, 4.141], [14.265, 1.776, 5.795], [5.063, 13.252, 1.557], [10.999, 5.971, 14.464], [10.363, 11.126, 7.714], [5.162, 14.632, 5.732], [14.32, 7.86, 0.243], [7.19, 1.972, 14.215], [5.089, 4.328, 11.071], [6.331, 3.372, 6.872], [9.453, 5.884, 10.602], [2.227, 1.623, 12.624], [11.917, 10.826, 13.743], [1.724, 7.573, 5.736], [6.56, 5.626, 14.565], [14.767, 10.352, 9.288], [1.484, 5.609, 9.062], [3.841, 1.679, 1.425], [9.273, 11.194, 10.624], [12.551, 10.665, 2.766], [13.683, 6.52, 11.442], [2.239, 2.059, 6.802], [7.85, 1.03, 2.992], [4.039, 13.244, 12.333], [3.734, 9.581, 9.684], [4.667, 3.823, 4.674], [2.765, 5.614, 1.928], [4.766, 0.527, 9.668], [11.155, 6.906, 3.673], [13.173, 14.7, 13.884]]}}, "run_times": ["melt and quench on a learned NEP in LAMMPS, and an anneal on PET-MAD-S 1.6, 6 runs (100 atoms): 609 to 1,398 s each on 4 vCPUs (AMD EPYC, Intel Xeon).", "r²SCAN+rVV10 relaxation in VASP, 6 runs (100 atoms): 338 to 1,223 s each on 16 vCPUs (AMD EPYC, Intel Xeon).", "r²SCAN response to a field in VASP, 4 runs (100 atoms): 1,578 to 2,339 s each on 16 vCPUs (AMD EPYC, Intel Xeon).", "r²SCAN+rVV10 force constants in VASP, 4 runs (100 atoms): 681 to 853 s each on 16 vCPUs (AMD EPYC, Intel Xeon).", "r²SCAN+rVV10 elastic constants in VASP, 6 runs (100 atoms): 848 to 1,432 s each on 16 vCPUs (AMD EPYC, Intel Xeon).", "HSE06 levels in VASP, 4 runs (100 atoms): 136 to 276 s each on 16 vCPUs (Intel Xeon).", "r²SCAN optical spectrum in VASP, 4 runs (100 atoms): 385 to 719 s each on 16 vCPUs (AMD EPYC, Intel Xeon)."]}